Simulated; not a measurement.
{"formula": "MgHg2Se3", "space_group": "Imm2", "property": "point defect", "of": {"defect": "Hg vacancy"}, "method": {"name": "r²SCAN+rVV10 supercell at one k-point, searched from several starting structures in PBEsol, corrected for its size, and set against HSE06's band edges", "program": "VASP 6.6.1, with our DFT code for the band edges and the permittivity, and pydefect 0.10.1 for the correction"}, "caution": "Some of these results are doubtful; see the notes after them.", "values": {"host_band_gap_eV": 0.97, "stable_charges": [2, 0, -2], "further_charges_may_be_stable": true, "transition_levels": [{"charges": "+2/0", "above_valence_band_eV": 0.27, "below_conduction_band_eV": 0.7}, {"charges": "0/-2", "above_valence_band_eV": 0.46, "below_conduction_band_eV": 0.51}], "formation_energy_with_fermi_level_at_valence_band_top_eV": {"+4": 1.52, "+3": 1.4, "+2": 1.29, "0": 1.83, "-2": 2.74}, "formation_energy_with_fermi_level_in_mid_gap_eV": 1.77, "growth_for_these_energies": {"favours_the_defect": "most", "chemical_potentials_from_elements_at_0_K_eV": {"Hg": -0.44}, "in_equilibrium_with": ["the phases into which the crystal would decompose, in its place", "solid HgSe from the Materials Project", "solid MgSe from the Materials Project", "solid MgSe₂ from the Materials Project"]}, "opposite_growth": {"chemical_potentials_from_elements_at_0_K_eV": {"Hg": 0.0}, "in_equilibrium_with": ["the phases into which the crystal would decompose, in its place", "elemental Hg"], "adds_to_formation_energy_eV": 0.44}}, "structure": {"cell": {"a": 4.314, "b": 12.865, "c": 6.041}, "sites": [["Mg", "2a", 0, 0, 0], ["Hg", "4d", 0, 0.3343, 0.0058], ["Se", "2b", 0, 0.5, 0.2712], ["Se", "4d", 0, 0.1619, 0.2479]], "relaxed_in": "r²SCAN+rVV10", "starting_structure": "a calculated one from the Alexandria database"}, "ground_state": {"method": "r²SCAN+rVV10", "program": "our DFT code", "energy_above_hull_meV_per_atom": 36, "magnetic_order": "none"}, "notes_on_the_results": {"notes": ["Charges from +4 to −2 were calculated, in a supercell of 48 atoms whose images lie 10.5 Å apart. There, at one mean-value k-point, away from Γ, VASP relaxed 34 defect structures with PBEsol, and then, with r²SCAN+rVV10, the best at each charge that the defect held. A relaxation stops, often at its first step in the second functional, once it is predicted to gain under 4 meV more in the first or 8 meV in the second, and that gain is counted. One that runs out of steps may have up to 50 meV left. The size correction (after Kumagai and Oba) uses a static permittivity of 14.3 to 16.9 by axis, from our DFT code's perturbation theory with r²SCAN. That functional gives this crystal a direct gap of only 0.53 eV, so the permittivity is a rough one, from a coarse k-mesh that avoids the points of high symmetry.", "Aligned by the mean electrostatic potential, HSE06's valence-band top lies 0.26 eV below r²SCAN+rVV10's, and its conduction-band bottom 0.23 eV above r²SCAN+rVV10's, whose gap is 0.48 eV with the supercell's settings. These values leave out spin–orbit coupling, which narrows the ground state's gap by 0.08 eV. Unless it is said below, a deep level stays put while those edges move, so its depth changes by that edge's shift.", "The level (+2/0) takes more than one electron at once, and there the charge +1 lies at most 0.27 eV higher (which is what a free hole adds to the charge of 0), so the size of any negative U isn't known. The level (0/−2) takes more than one electron at once, but there the charge −1 lies 0.00 eV higher with its hole self-trapped (and its self-interaction taken out), so near that a negative U isn't shown.", "At a charge of −2, its 4 nearest Se (at first 2.66 Å away) move about 0.3 Å inwards. At a charge of 0, one Se atom nearby moves 1.0 Å towards the site, and then has 1 Se at 2.41 Å, 1 Mg at 2.65 Å and 1 Hg at 2.71 Å, while one other Se atom moves 0.9 Å towards the site. At a charge of +2, one Se atom nearby moves 3.4 Å, into the empty site, and then has 3 Se at 2.55 to 2.64 Å.", "At a charge of +4 it or the atoms near it can rearrange, but the best such structure that was found misses being stable by 0.22 eV where it comes nearest: one Se atom nearby moves 2.2 Å, into the empty site, and then has 2 Se at 2.28 to 2.39 Å, while one other Se atom moves 2.2 Å towards the site, and 4 atoms have between them formed 3 Se–Se bonds of 2.28 to 2.39 Å.", "These energies put the crystal 36 meV per atom above its competing phases of other formulas, so it is taken as level with them, which narrows the chemical potentials' range or fixes them.", "The following capture's numbers are only for information, and aren't settled, since one of its two states is never stable. At a charge of −1 the defect can capture an electron from the conduction-band bottom, which frees 0.52 eV. The atoms then move, by 8.7 amu^½ Å in mass-weighted distance, and give 0.47 eV to phonons, so the emission peaks at 0.05 eV. Of that relaxation, 0.09 eV is the correction for the cell's size, mostly for the ions' polarisation beyond it. The motion and its forces are only those within the cell. By the forces that set off that motion, the phonons' mean energy is 19 meV, and so the Huang–Rhys factor is 24. That makes the band 0.22 eV wide at half its height in the cold, and 0.37 eV at 300 K. The two states' parabolas cross 0.00 eV up, which is the classical barrier to capture without light. Any error in HSE06's gap passes into these energies. This capture is at the level (−1/−2), 0.45 eV above the valence-band top and 0.52 eV below the conduction-band bottom. That isn't among the levels above, since the state at a charge of −1 misses being stable by 0.00 eV where it comes nearest. In that state the hole traps itself. 67% of its orbital is on one Se. The Se's 2 bonds to Mg, of 2.53 Å, lengthen by 0.07 Å, and its bond to Hg, of 2.58 Å, lengthens by 0.14 Å. The Se moves 0.52 Å relative to those neighbours.", "At a charge of 0 or above, the vacancy's holes can bond the anions around it in many ways. So further starting structures brought those anions together, or moved one towards the empty site. The most promising new structures, if any, were also relaxed in r²SCAN+rVV10, and count where it finds them clearly lower. A still lower one isn't ruled out. That near the valence-band top, and at so high a charge, (+2/0) may not lie in the gap at all, given the error of the correction for the cell's size.", "With the Fermi level at the valence-band top, Mg on Hg's site and a distant vacancy of Mg together cost 1.0 eV less, so there this vacancy may turn into such a pair.", "With the Fermi level at the valence-band top, the formation energy is 2.29 eV at a charge of −1. By these runs that charge is never stable.", "At a charge of +2 it has in effect become Se on Hg's site beside a vacancy of Se. No barrier to that change was calculated, so a plain vacancy may persist, with other levels. Only the nearest neighbours are listed, so longer bonds may be left out.", "The remaining notes are on the crystal's structure and ground state.", "In r²SCAN+rVV10, a gap as narrow as this crystal's is often half the real one, or less."], "on_the_method": {"known_error": "This sort of defect wasn't checked systematically, but donors' levels deeper than 0.1 eV were 0.4 eV from measured ones on average, and anion vacancies' 0.6 eV; formation energies were 0.5 eV off for Schottky and Frenkel pairs, nearly all in halides, and a like calculation of neutral oxygen vacancies was 0.8 eV off."}}, "run_times": {"this_property": ["Our DFT code, r²SCAN single point, 2 runs (6 atoms): 7 s (72 k-points) and 12 s (240 k-points) on 4 vCPUs (Intel Xeon 6975P-C).", "Our DFT code, r²SCAN single point with band energies, 2 runs (6 atoms, 135 k-points): 13 s (bands at 4 k-points) and 34 s (bands at 136 k-points) on 4 vCPUs.", "Our DFT code, HSE06 single point (6 atoms, 135 k-points): 59 s on 16 vCPUs (AMD EPYC).", "Our DFT code, r²SCAN single point with band energies (6 atoms, 135 k-points, bands at 4 k-points): 7 s on 4 vCPUs (AMD EPYC).", "Our DFT code, r²SCAN DFPT permittivity and Born charges with their ground state (6 atoms, 48 k-points): 3.3 min on 4 vCPUs (Intel Xeon 6975P-C).", "Our DFT code, r²SCAN DFPT Γ-point phonons with their ground state (6 atoms, 48 k-points): 7.2 min on 4 vCPUs (AMD EPYC).", "pydefect, finite-size charge corrections, 39 runs: 2 to 4 s each on 4 vCPUs, summing to 1.8 min.", "Its runs, timed or not, include those on the perfect crystal, and any on an element, but not those behind its hull of competing phases."]}}